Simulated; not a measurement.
{"formula": "KPt2S3", "space_group": "R-3m", "property": "band gap under pressure", "method": {"name": "r²SCAN, from cells of slightly less and more volume with the shape and atoms relaxed, at 0 K", "program": "dft", "known_error": "In our tests of r²SCAN on nine mostly stiff crystals without moments, the gap's dE/d ln V was on average 1.0 eV from the measured one and its dE/dP 7 meV per GPa, though a soft crystal's error per GPa can be many times that."}, "notes": ["The slopes leave out spin–orbit coupling, which can change them.", "The remaining notes are on the crystal's structure and ground state.", "The gap in r²SCAN is typically 20 to 30% too narrow, by our tests."], "structure": {"cell": {"a": 7.087, "c": 19.208}, "sites": [["K", "6c", 0, 0, 0.194], ["Pt", "3a", 0, 0, 0], ["Pt", "9e", 0.5, 0, 0], ["S", "18h", 0.1704, 0.8296, 0.0613]], "relaxed_in": "r²SCAN", "starting_structure": "a measured one from the Crystallography Open Database"}, "values": {"gap_slope_with_pressure_meV_per_GPa": -42.8, "gap_slope_with_log_volume_eV": 1.36, "least_direct_gap_slope_with_log_volume_eV": 1.38, "hydrostatic_bulk_modulus_GPa": 31.8}, "ground_state": {"method": "r²SCAN", "program": "dft", "energy_above_hull_meV_per_atom": 0, "band_gap_eV": 1.42, "band_gap_with_spin_orbit_eV": 1.32, "magnetic_order": "none"}, "notes_on_the_results": {"notes": ["With 2% less and more volume (steps of 0.02 in ln V), and the shape and atoms relaxed, the pressure changes by +0.67 and −0.60 GPa, which is a bulk modulus of 31.8 GPa. Each 1% of volume changes a by 0.14% and c by 0.72%.", "The r²SCAN gap changes by −29 meV when squeezed and by +25 meV when stretched, so dE/d ln V is 1.36 eV and dE/dP is −42.8 meV per GPa.", "The gap stays direct, so the least direct gap has nearly the same slope."]}, "run_times": {"this_property": ["r²SCAN relaxation in a fixed cell, 5 runs (12 atoms, 162 k-points): from 8 s (1 step) to 13 s (3 steps) on 16 vCPUs (AMD EPYC), summing to 53 s.", "r²SCAN single point with band energies, 3 runs (12 atoms, 50 k-points): from 12 s (bands at 14 k-points) to 12 s (bands at 15 k-points) on 4 vCPUs (AMD EPYC), summing to 36 s.", "Together these used 17 vCPU-minutes."]}}